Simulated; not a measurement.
{"formula": "Fr2AmCl8", "space_group": "C2/m", "property": "altermagnetism and spin splitting", "method": {"name": "r²SCAN+rVV10", "program": "dft", "known_error": "Its classing of a given order agreed with a second analysis for all 137 antiferromagnets in our tests, so it is as sure as the calculated order and structure."}, "notes": ["These values belong to the calculated collinear order, which may well not be the real one, and another order would have others.", "The values leave out spin–orbit coupling.", "The remaining notes are on the crystal's structure and ground state.", "Nearly all the compounds of Am and Fr from which the hull is built are copies of like elements' compounds, so a missing competing phase is likelier than usual.", "A partly filled 5f shell has several states in r²SCAN, and a calculation can end in one that is up to 0.1 eV per atom above the lowest, with another gap and another ranking of the magnetic orders. In our tests against measurement, r²SCAN bound trivalent americium too weakly, by about 0.8 eV for each Am atom, and tetravalent by 0.4. So it can make americium divalent where it really isn't.", "The moments on americium are the spins alone, without the orbital moment. In trivalent americium, the usual kind, the orbital moment cancels the spin, so americium may really have no moment.", "r²SCAN puts the filled 5f levels of americium too high and the empty ones too low, so the real gap may be much wider than r²SCAN's, as it was by 1.5 to 2 eV in our tests of three dioxides.", "r²SCAN+rVV10 can choose the wrong magnetic order, or give one to a crystal that really has none."], "caution": "The crystal's structure or ground state is in some doubt; see the notes after the results.", "values": {"is_altermagnet": false, "largest_spin_moment_within_a_sphere_μB": 5.09}, "structure": {"cell": {"a": 13.038, "b": 7.184, "c": 8.965, "beta": 114.42}, "sites": [["Fr", "4i", 0.267, 0, 0.7343], ["Am", "2a", 0, 0, 0], ["Cl", "4i", 0.1721, 0, 0.2962], ["Cl", "4i", 0.4139, 0, 0.4507], ["Cl", "8j", 0.0879, 0.2523, 0.8884]], "relaxed_in": "r²SCAN+rVV10", "starting_structure": "a guess, made by putting other elements into another crystal's structure, with its cell estimated from like compounds, by learned potentials and a fit to DFT's volumes"}, "ground_state": {"method": "r²SCAN+rVV10", "program": "dft", "energy_above_hull_meV_per_atom": 36, "magnetic_order": "antiferromagnetic", "kind_of_order_is_decided_in_this_method": false}, "notes_on_the_results": {"notes": ["In the calculated order, spins are opposed in all of the Am–Am pairs at 7.18 Å and in half at 7.44 Å. The real crystal's pattern can be another.", "It isn't an altermagnet, since a translation takes one spin's atoms to the other's, which makes the two spins' bands the same at every k-point. None of the orders that were searched is one.", "The remaining notes are on the crystal's structure and ground state.", "The magnetic order is undecided, since the lowest states are too close to rank with confidence. The spins lie 7.2 Å or more apart and hardly couple, so they would be paramagnetic at all but the lowest temperatures.", "The gap depends on the order: in r²SCAN+rVV10 and on the same k-points, another state, with a net moment of 5.0 μB per formula unit, has a gap that is 0.08 eV narrower.", "The search for the band edges with spin–orbit coupling has an SCF of its own, which ended 74 meV per atom below a first run's. So the values with the coupling are the search's."]}}